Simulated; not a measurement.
{"formula": "AgCuAl2Se4", "space_group": "I-42m", "property": "point defect", "of": {"defect": "Al on Cu's site"}, "method": {"name": "DD-RSH-CAM supercell at one k-point, with the atoms held where r²SCAN left them after a search in PBEsol, and corrected for its size", "program": "VASP 6.6.1, with our DFT code for the band gap and the permittivities, and pydefect 0.10.1 for the correction", "known_error": "This sort of defect wasn't checked systematically, but donors' levels deeper than 0.1 eV were 0.4 eV from measured ones on average, and anion vacancies' 0.2 eV."}, "notes": ["Charges from +2 to 0 were calculated, in a supercell of 48 atoms whose images lie 10.6 Å apart. There, at one mean-value k-point, away from Γ, VASP relaxed eleven defect structures with PBEsol, and then, with r²SCAN, the best at each charge that the defect held. A relaxation stops, often at its first step in the second functional, once it is predicted to gain under 4 meV more in the first or 8 meV in the second, and that gain is counted. One that runs out of steps may have up to 50 meV left. The size correction (after Kumagai and Oba) uses a static permittivity of 8.3 to 8.9 by axis.", "Only the nearest neighbours are listed, so longer bonds may be left out.", "The remaining notes are on the crystal's structure and ground state.", "r²SCAN puts Cu's and Ag's filled d levels too high, so such a compound's gap is typically 0.6 to 1.1 eV too narrow, and can close."], "caution": "Some of these results are doubtful; see the notes after them.", "structure": {"cell": {"a": 5.595, "c": 11.775}, "sites": [["Ag", "2a", 0, 0, 0], ["Cu", "2b", 0, 0, 0.5], ["Al", "4d", 0, 0.5, 0.25], ["Se", "8i", 0.2346, 0.2346, 0.368]], "relaxed_in": "r²SCAN", "starting_structure": "a calculated one from the Alexandria database"}, "values": {"host_band_gap_eV": 2.35, "stable_charges": [2, 0], "further_charges_may_be_stable": true, "transition_levels": [{"charges": "+2/0", "above_valence_band_eV": 2.01, "below_conduction_band_eV": 0.34}]}, "ground_state": {"method": "r²SCAN", "program": "our DFT code", "energy_above_hull_meV_per_atom": 34, "magnetic_order": "none"}, "notes_on_the_results": {"notes": ["VASP then ran DD-RSH-CAM on three of the defect's structures and on the perfect cell, with the atoms held. Those are the states that were stable in r²SCAN or might become so, and the hybrid hasn't tested any other charge. The valence-band top is the perfect cell's highest level, moved by r²SCAN's step from its k-point to the true top, and the gap of 2.4 eV is DD-RSH-CAM's by our DFT code. DD-RSH-CAM's share of exact exchange falls from 100% at short range to 15% at long range, which is the inverse of the crystal's electronic permittivity, and is half way between at 0.4 Å. In our tests DD-RSH-CAM gives Cu₂O its measured gap, but makes those of CuCl, CuBr and CuI 0.5 to 0.8 eV too wide.", "As the Fermi level rises through the gap, the defect's charge goes from +2 to 0. (+2/0) lies 2.01 eV above the valence-band top and 0.34 eV below the conduction-band bottom. It takes more than one electron at once (negative U), and there the charge +1 lies 0.22 eV higher by a hydrogen-like estimate. No negative state was found to be stable in the gap.", "Counting from the valence-band top, the study from r²SCAN's energies, in HSE06's gap of 1.7 eV, has (+2/0) at 1.41 eV. That puts (+2/0) 0.33 eV below HSE06's conduction-band bottom.", "At a charge of +2, it has 4 Se at 2.41 Å, where Cu had 4 Se at 2.42 Å. At a charge of 0, it has 4 Se at 2.42 to 2.81 Å and 1 Ag at 2.48 Å, where Cu had 4 Se at 2.42 Å, and lies 0.7 Å off the site, and one Ag atom has moved 1.4 Å towards the defect's site.", "No run was made at a negative charge, since the search stops where PBEsol shows no level of the defect's own for more electrons, so such a state isn't ruled out."]}, "run_times": {"this_property": ["Our DFT code, r²SCAN DFPT permittivity and Born charges with their ground state (8 atoms, 147 k-points, 8×8×8 k-mesh for the density and further k-points of its own for the field's response): 34 s on 16 vCPUs (AMD EPYC).", "Our DFT code, RPA@r²SCAN dielectric matrix at one q-point with its ground state (8 atoms, 4 k-points, 769 empty bands, 150 eV screening cutoff): 13 s on 16 vCPUs (Intel Xeon).", "Our DFT code, DD-RSH-CAM single point (8 atoms, 75 k-points): 36 s on 16 vCPUs (Intel Xeon).", "Our DFT code, r²SCAN single point (8 atoms, 75 k-points): 11 s on 4 vCPUs (Intel Xeon Platinum 8488C).", "Our DFT code, HSE06 single point (8 atoms, 75 k-points): 35 s on 16 vCPUs (Intel Xeon).", "Our DFT code, r²SCAN single point with band energies (8 atoms, 147 k-points, bands at 4 k-points): 12 s on 4 vCPUs (Intel Xeon).", "Our DFT code, r²SCAN DFPT Γ-point phonons, permittivity and Born charges with their ground state (8 atoms, 147 k-points, 8×8×8 k-mesh for the density and further k-points of its own for the field's response): 3.2 min on 4 vCPUs (Intel Xeon 6975P-C).", "pydefect, finite-size charge corrections, 12 runs: 2 to 4 s each on 4 vCPUs (Intel Xeon), summing to 37 s.", "Its runs, timed or not, include those on the perfect crystal, and the semilocal search for the defect's structures."]}}